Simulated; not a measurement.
{"formula": "AgSn2", "space_group": "I4/mmm", "property": "orbital make-up of the electronic states", "method": {"name": "r²SCAN, with Löwdin's projections of the states", "program": "our DFT code", "known_error": "In our tests on 61 crystals, our DFT code and VASP agreed within 0.05 eV on a centre and 1 point on a share nine times in ten, but another choice of orbitals often changes a share by 10 to 60% of itself, and typically moves a centre by 0.1 eV, or by 0.3 for an early metal's d and 0.7 for a metal's p."}, "notes": ["Our DFT code projects the states on free atoms' orbitals, made orthogonal by Löwdin's method, and our own script averages over energy, so counts and shares are approximate.", "A shell's centre is the mean energy of the middle 80% of its filled states, over all its element's atoms, and its marks are the means around their 10% and 90% points. Its count includes its share of the bonds, so a formally empty shell has one too.", "Energies are from the Fermi level, and states are counted down to −12 eV, or −17 for Sn 5s and Sn 5p. A shell may have gaps between its marks, so its centre is a mean and needn't be a level. Weight in a distant band can pull a mark far out, and the centre too.", "Densities of states are of both spins, and are converged to about 5%, except beside narrow peaks and in dips. Those at the Fermi level are averaged over about 0.1 eV, so beside a steep edge they take in its tail.", "The rest of the states lies in shells that aren't named, such as most elements' outer s, or in no orbital, as between the atoms. Most metals' empty p shells aren't projected on, so their neighbours' counts and shares take in part of that weight.", "These states are calculated without spin–orbit coupling, which would split Sn 5p.", "The remaining notes are on the crystal's structure and ground state.", "r²SCAN puts grey tin, the reference for Sn, about 0.1 eV per atom too far below white tin, the metal (against the real difference in Mehl et al., arXiv:2010.07168). So a metal's formation energy can be about 0.1 eV too high for each Sn atom, as our fit to measured intermetallics also finds, with a wide scatter. That changes its energy above the hull only where elemental Sn is a competing phase."], "caution": "The crystal's structure or ground state is in some doubt; see the notes after the results.", "values": {"filled_shells": {"Ag 4d": {"electrons_per_atom": 9.8, "centre_eV": -5.17, "lower_mark_eV": -6.1, "upper_mark_eV": -4.2}, "Sn 5s": {"electrons_per_atom": 1.7, "centre_eV": -6.63, "lower_mark_eV": -9.7, "upper_mark_eV": -1.7}, "Sn 5p": {"electrons_per_atom": 2.5, "centre_eV": -3.25, "lower_mark_eV": -7.9, "upper_mark_eV": -0.6}}, "states_at_the_fermi_level_per_eV_per_atom": 0.39, "mean_states_per_eV_per_atom_in_ranges_from_the_fermi_level": {"−1.5 to 0 eV": 0.45, "−0.3 to 0 eV": 0.4, "0 to 0.3 eV": 0.38, "0 to 1.5 eV": 0.38}, "shares_at_the_fermi_level_percent": {"Sn 5p": 71, "Sn 5s": 16, "Ag 4d": 4, "the rest": 9}, "states_at_the_fermi_level_per_eV_per_atom_of_its_element": {"Ag 4d": 0.048, "Sn 5s": 0.091, "Sn 5p": 0.41}}, "structure": {"cell": {"a": 3.229, "c": 13.643}, "sites": [["Ag", "2a", 0, 0, 0], ["Sn", "4e", 0, 0, 0.3521]], "relaxed_in": "r²SCAN", "starting_structure": "a calculated one from the Alexandria database"}, "ground_state": {"method": "r²SCAN", "program": "our DFT code", "energy_above_hull_meV_per_atom": 171, "magnetic_order": "none"}, "notes_on_the_results": {"notes": ["Within 1.5 eV of the Fermi level the density of states, per eV and atom and averaged over about 0.1 eV, is highest (0.52) at −1.20 eV. Within 1.5 eV of the Fermi level it is lowest (0.31) at +0.60 eV.", "The remaining notes are on the crystal's structure and ground state.", "The crystal's relaxation began in space group Fmmm with 3 atoms in the primitive cell, and ended within 0.03 Å of the higher symmetry of space group I4/mmm.", "Another structure of this formula, one built by analogy with a form of AuSn₂, in space group Pbca, lies 34 meV per atom below the crystal."]}, "run_times": {"this_property": ["Our DFT code, r²SCAN single point with density of states (3 atoms, 11×11×11 k-mesh, 21×21×21 k-mesh for the density of states): 14 s on 16 vCPUs (Intel Xeon)."]}}